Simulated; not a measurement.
{"formula": "Hf2ZrO", "space_group": "Pnna", "property": "relaxed structure and formation energy", "method": {"name": "r²SCAN", "program": "dft", "known_error": "On compounds other than oxides and halides in our tests, it missed measured formation enthalpies by 0.06 eV per atom and volumes by 1.6% on average. Its competing phases and elements may have used any of our builds. Put on one zero, their energies agreed within 0.13 meV per atom in nine of ten, but about one magnetic run in fifty ended in another state."}, "notes": ["A learned potential took the relaxation's first steps, and DFT finished it. No distortion of lower symmetry was looked for, except any that an order of spins or orbitals brings, so the crystal may be unstable against one.", "The values with spin–orbit coupling rest on a further run, with no atom moved. All the others leave it out.", "The hull is built from a list of measured and predicted phases of these elements, in the same method. Most of those were relaxed by a learned potential and then loosely by DFT, which in a few left the potential's cell as it was.", "In our tests the cohesive energies of 22 transition metals missed by 0.4 eV per atom on average, and a compound carries its elements' errors in proportion.", "The states at the Fermi level are averaged over about 0.1 eV.", "The formation energy is relative to hcp Hf, ω-Zr (lower in r²SCAN than its usual form) and O₂ molecules."], "caution": "Some of these results are doubtful; see the notes after them.", "structure": {"cell": {"a": 5.562, "b": 5.134, "c": 9.788}, "sites": [["Hf", "8e", 0.0781, 0.2402, 0.0814], ["Zr", "4d", 0.5859, 0.25, 0.25], ["O", "4c", 0.25, 0, 0.5777]], "relaxed_in": "r²SCAN", "before_relaxation": {"source": "a calculated one from the Alexandria database", "space_group": "Pnna", "cell": {"a": 5.565, "b": 5.167, "c": 9.829}, "sites": [["Hf", "8e", 0.076, 0.2403, 0.0818], ["Zr", "4d", 0.5837, 0.25, 0.25], ["O", "4c", 0.25, 0, 0.5763]]}}, "values": {"formation_energy_eV_per_atom": -1.47, "energy_above_hull_meV_per_atom": 15, "cohesive_energy_eV_per_atom": 6.78, "band_gap_eV": 0.0, "states_at_fermi_level_per_eV_per_atom": 0.41, "unenhanced_sommerfeld_coefficient_mJ_per_K2_per_mol_of_atoms": 0.97, "density_g_per_cm3": 11.03, "volume_Å3_per_atom": 17.47, "magnetic_order": "none", "formation_energy_with_spin_orbit_eV_per_atom": -1.469, "band_gap_with_spin_orbit_eV": 0.0, "states_at_fermi_level_with_spin_orbit_per_eV_per_atom": 0.42, "dimensions_of_bonding": 3, "is_polar": false, "nearest_neighbours_Å": {"Hf–O": 2.26, "Zr–O": 2.31}, "neighbours": {"Hf": "2 O at 2.26 Å (89° apart), 7 Hf at 3.06 to 3.30 Å and 5 Zr at 3.14 to 3.27 Å", "Zr": "2 O at 2.31 Å (133° apart), 10 Hf at 3.14 to 3.27 Å and 2 Zr at 3.15 Å", "O": "4 Hf at 2.26 Å and 2 Zr at 2.31 Å [OHf₄Zr₂ octahedron, angles 86 to 93°]"}, "lowest_mixture_of_other_formulas": [{"formula": "Hf6O", "space_group": "P-31c", "share_of_atoms": 0.557, "formation_energy_eV_per_atom": -0.865, "structure_is_by_analogy": true}, {"formula": "Zr2O", "space_group": "P-31m", "share_of_atoms": 0.375, "formation_energy_eV_per_atom": -1.985, "structure_is_from": "OQMD"}, {"formula": "HfO2", "space_group": "P2_1/c", "share_of_atoms": 0.068, "formation_energy_eV_per_atom": -3.802, "structure_is_from": "the Materials Project"}], "energy_above_that_mixture_meV_per_atom": 15}, "notes_on_the_results": {"notes": ["Another structure of this formula, one from Alexandria in space group Cc, lies 8 meV per atom below the crystal. That structure has a formation energy of −1.479 eV per atom and 17.4 Å³ per atom, and is listed with 8 atoms in its primitive cell. On its own mesh of k-points, that structure's gap is zero in r²SCAN.", "No lower state came from starting with parallel spins."]}, "run_times": {"relaxation_and_ground_state": ["The learned potential PET-MAD, first guess at the structure, which DFT may not use (16 atoms): 10 s on 4 vCPUs (AMD EPYC).", "r²SCAN single point, 2 runs (16 atoms): 19 s (120 k-points, light settings) and 23 s (36 k-points, spin-polarised) on 4 vCPUs (AMD EPYC).", "r²SCAN single point, 3 runs (16 atoms): from 11 s (120 k-points, spin-polarised, light settings) to 19 s (320 k-points) on 16 vCPUs (AMD EPYC), summing to 46 s.", "r²SCAN relaxation (16 atoms, 144 k-points, 6 steps): 17 s on 16 vCPUs (AMD EPYC).", "r²SCAN single point with band energies (16 atoms, 180 k-points, bands at 165 k-points): 25 s on 16 vCPUs (AMD EPYC).", "r²SCAN single point with density of states (16 atoms, 64 k-points, 512-point k-mesh for the density of states): 17 s on 16 vCPUs (AMD EPYC).", "r²SCAN+SOC single point with density of states (16 atoms, 64 k-points, 512-point k-mesh for the density of states): 80 s on 16 vCPUs (AMD EPYC).", "Together these used 53 vCPU-minutes."]}}